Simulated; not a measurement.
{"formula": "Ga3AlO6", "space_group": "P-1", "property": "point defect", "of": {"defect": "interstitial Al"}, "method": {"name": "HSE06 supercell at one k-point, with the atoms held where r²SCAN left them after a search in PBEsol, and corrected for its size", "program": "VASP 6.6.1, with our DFT code for the band gap and the permittivities, and pydefect 0.10.1 for the correction", "known_error": "This sort of defect wasn't checked systematically, but donors' levels deeper than 0.1 eV were 0.3 eV from measured ones on average, and anion vacancies' 0.5 eV."}, "notes": ["Charges from +3 to +1 were calculated, in a supercell of 100 atoms whose images lie 10.4 Å apart. There, at one mean-value k-point, away from Γ, VASP relaxed nine defect structures with PBEsol, and then, with r²SCAN, the best at each charge that the defect held. A relaxation stops, often at its first step in the second functional, once it is predicted to gain under 4 meV more in the first or 8 meV in the second, and that gain is counted. One that runs out of steps may have up to 50 meV left. The size correction (after Kumagai and Oba) uses a static permittivity of 9.2 to 11.9 by axis.", "Only its likeliest places were calculated, so a lower one may have been missed. Only the nearest neighbours are listed, so longer bonds may be left out.", "The remaining notes are on the crystal's structure and ground state.", "The gap in r²SCAN is typically 20 to 30% too narrow, by our tests."], "caution": "Some of these results are doubtful; see the notes after them.", "values": {"host_band_gap_eV": 4.63, "stable_charges": null, "transition_levels": [{"charges": "+3/+1", "above_valence_band_eV": null, "below_conduction_band_eV": null}, {"charges": "+1/0", "above_valence_band_eV": null, "below_conduction_band_eV": null}]}, "structure": {"cell": {"a": 6.001, "b": 6.244, "c": 6.498, "alpha": 71.31, "beta": 62.51, "gamma": 76.06}, "sites": [["Ga", "2i", 0.0764, 0.3186, 0.1892], ["Ga", "2i", 0.1054, 0.1787, 0.7049], ["Ga", "2i", 0.401, 0.8149, 0.2957], ["Al", "2i", 0.4206, 0.6808, 0.8207], ["O", "2i", 0.0618, 0.6551, 0.0613], ["O", "2i", 0.1294, 0.9929, 0.248], ["O", "2i", 0.2335, 0.3286, 0.3884], ["O", "2i", 0.2851, 0.6709, 0.6145], ["O", "2i", 0.3706, 0.998, 0.7633], ["O", "2i", 0.4497, 0.352, 0.9365]], "relaxed_in": "r²SCAN", "starting_structure": "an ordered model of a disordered alloy, made by putting other elements into a structure from the Materials Project or the Crystallography Open Database and relaxing it with the learned potential PET-OMat"}, "ground_state": {"method": "r²SCAN", "program": "our DFT code", "energy_above_hull_meV_per_atom": 3, "magnetic_order": "none"}, "notes_on_the_results": {"notes": ["VASP then ran HSE06 on two of the defect's structures and on the perfect cell, with the atoms held. Those are the states that were stable in r²SCAN or might become so, and the hybrid hasn't tested any other charge. The valence-band top is the perfect cell's highest level, moved by r²SCAN's step from its k-point to the true top, and the gap of 4.6 eV is HSE06's by our DFT code.", "The study in r²SCAN has these doubts. No charge more negative than +1 was calculated. The defect may rearrange again to take more carriers, so which of those are stable isn't known. The hybrid ran only on its structures, so a level beside a charge of 0 isn't settled here either.", "As the Fermi level rises through the gap, the defect's charge seems to go from +3 to +1, then 0. (+3/+1) isn't settled: at a charge of +2, no state was found that holds its electron, but with a calculated band mass of 0.31 free-electron masses that would be bound too tightly for a hydrogen-like model. Whatever that state's energy, the charges +3 and +1 cross 4.01 eV above the valence-band top and 0.63 eV below the conduction-band bottom. The charge of +1 may not be stable at all, since the state at a charge of +2 may lie lower. (+1/0) is shallow: no supercell had that charge, and a hydrogen-like model with a calculated band mass of 0.31 free-electron masses binds it by roughly 0.039 eV. No negative state was found to be stable in the gap.", "Counting from the valence-band top, the study from r²SCAN's energies, in the same gap, has (+3/+1) unsettled at 3.96 eV; (+1/0) shallow, about 0.039 eV from the conduction-band bottom by a hydrogen-like model. Not all of that study's levels are settled.", "At a charge of +3, it has 6 O at 1.83 to 2.23 Å, and 2 Ga atoms have moved 1.2 to 1.3 Å away from it. At a charge of +1, it has 4 O at 1.78 to 1.96 Å.", "No run was made at a charge of 0, so a deeper state there isn't ruled out. No run was made at a negative charge, since the search stops where PBEsol shows no level of the defect's own for more electrons, so such a state isn't ruled out.", "HSE06 often makes so wide a gap too narrow, by a few tenths of an eV or, in the widest, by over 2 eV, so levels may lie further from one edge or both than is given, and one just inside the true gap may be missed."]}, "run_times": {"this_property": ["Our DFT code, r²SCAN single point (20 atoms, 48 k-points): 13 s on 4 vCPUs (AMD EPYC).", "Our DFT code, HSE06 single point with band energies (20 atoms, 3×3×3 k-mesh, bands at 2 k-points): 47 s on 16 vCPUs (AMD EPYC).", "Our DFT code, r²SCAN single point with band energies (20 atoms, 100 k-points, bands at 4 k-points): 10 s on 16 vCPUs (AMD EPYC).", "Our DFT code, r²SCAN DFPT Γ-point phonons, permittivity and Born charges with their ground state (20 atoms, 48 k-points, further k-points of its own for the field's response): 53 s on 16 vCPUs (AMD EPYC).", "pydefect, finite-size charge corrections, 13 runs: 2 to 3 s each on 4 vCPUs, summing to 33 s.", "Its runs, timed or not, include those on the perfect crystal, and the semilocal search for the defect's structures."]}}